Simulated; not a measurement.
{"formula": "La2Rh3", "space_group": "Cmce", "property": "optical response and colour of a metal", "method": {"name": "r²SCAN", "program": "dft", "known_error": "In our tests on 21 metals, its reflectance near 633 nm missed the measured one by 4 percentage points in the median, but by 19 to 28 in copper, TiN and AuAl₂, and in an earlier test by 38 in VN."}, "notes": ["The spectrum is that of independent particles, without local fields or spin–orbit coupling. The free electrons' damping isn't calculated, but taken as 0.1 eV. The transitions between bands are smeared by 0.1 eV, and their lifetimes, which would smooth peaks and dips, are left out.", "A reflectance is a flat surface's at normal incidence, and the colour is that of its mirror reflection in daylight. They and ε are means over polarisations. The film is free-standing and has that mean ε, and the sunlight is AM1.5G. The sphere is far smaller than the wavelength, and a value for a range is a mean over photon energy.", "r²SCAN misplaces the f levels of La, so the transitions from or to them are unreliable.", "The lowest plasmon is taken as the first energy at which ε₁ rises through zero with an ε₂ under 2, or under 5 if that zero is sharp. The strongest peak of energy loss can lie far higher. Over 8 eV ε₁ often grazes zero, so the plasmon can be many eV wide, and another zero could have counted. Its energy hasn't been tested against measurement."], "values": {"unscreened_plasma_energy_of_free_electrons_eV": 2.86, "least_unscreened_plasma_energy_over_polarisations_eV": 1.86, "polarisation_of_plasmon_and_onset": "along c", "lowest_plasmon_eV": 10.11, "interband_onset_eV": null, "reflectance_percent": {"450 nm": 55, "550 nm": 56, "633 nm": 57, "650 nm": 57}, "permittivity_at_633_nm": {"ε1": 3.1, "ε2": 26}, "interband_ε2": {"0.5 eV": 48, "0.75 eV": 47, "1 eV": 40, "1.25 eV": 29, "1.5 eV": 31, "2 eV": 26, "3 eV": 20, "5 eV": 8.4}, "colour_CIELAB": {"L*": 80, "a*": 0, "b*": 1, "C*": 1}, "sunlight_absorbed_by_an_opaque_piece_percent": 42, "daylight_through_a_10_nm_film_percent": 18, "width_of_hyperbolic_range_eV": 0.0, "absorption_of_a_small_sphere_in_water_um2_per_um3": {"400 to 700 nm": 11, "700 to 1350 nm": 3.8}, "mean_interband_ε2_from_800_to_2500_nm": 39}, "structure": {"cell": {"a": 5.607, "b": 9.627, "c": 7.88}, "sites": [["La", "8f", 0, 0.1543, 0.3998], ["Rh", "4a", 0, 0, 0], ["Rh", "8e", 0.25, 0.3915, 0.25]], "relaxed_in": "r²SCAN", "starting_structure": "a calculated one from the Alexandria database"}, "ground_state": {"method": "r²SCAN", "program": "dft", "energy_above_hull_meV_per_atom": 79, "magnetic_order": "none"}, "notes_on_the_results": {"notes": ["The free electrons' plasma energy is 2.86 eV (3.2 along a, 1.9 along b and 3.3 along c). The plasmon is given for light polarised along c, where the crystal conducts best. That polarisation's ε₁ first rises through zero at 0.49 eV, but with an ε₂ of 52 that is too damped to count as a plasmon. The lowest zero that is sharp, or has little loss, is the plasmon at 10.11 eV.", "For light polarised along c, the ε₂ of the transitions between bands is already over 1 at 0.3 eV, the lowest energy that is looked at, so no onset is given. A clear window, in which it stays under 1 just above the plasmon, is looked for only where the plasmon lies under 5 eV.", "At 633 nm, by axis, ε is 3.3 + 24i along a, 12 + 27i along b and −5.7 + 28i along c. Depending on the polarisation, it reflects 54% along a, 54% along b and 63% along c, a contrast of 9 points.", "The absorption of a small sphere of it in water has no strong, clear peak between 0.5 and 5 eV, but rises to 63 μm² per μm³ by 5 eV. The sphere's plasmon needs ε₁ near −3.5 and a small ε₂.", "From 1.80 eV to 3.13 eV, ε₁ is negative for one polarisation and positive for another, and that is the widest of several such stretches. But to count as hyperbolic it has to be larger in size than ε₂ in both, and no such range is 0.05 eV wide. Within that stretch it comes nearest at 2.00 eV, where ε is 3.2 + 25i along a, 12 + 27i along b and −5.7 + 26i along c."]}, "run_times": {"this_property": ["r²SCAN single point with independent-particle optics (10 atoms, 288 k-points, 144-point k-mesh for the optics, 213 bands, k·p interpolation between the k-points): 2.6 min on 4 vCPUs (AMD EPYC)."]}}